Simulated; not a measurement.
{"formula": "Cs3KI4", "space_group": "Cmmm", "property": "band gap", "method": {"name": "HSE06, without phonons or spin–orbit coupling, but for the values that name the coupling", "program": "dft"}, "notes": ["The change that spin–orbit coupling makes to the gap is from HSE06 made self-consistent with it."], "values": {"band_gap_eV": 4.91, "gap_type": "direct", "valence_top_at": "Γ", "conduction_bottom_at": "Γ", "least_direct_gap_eV": 4.91, "band_gap_with_spin_orbit_eV": 4.57, "least_direct_gap_with_spin_orbit_eV": 4.57}, "structure": {"cell": {"a": 10.665, "b": 15.038, "c": 5.305}, "sites": [["Cs", "2a", 0, 0, 0], ["Cs", "4f", 0.25, 0.25, 0.5], ["K", "2b", 0.5, 0, 0], ["I", "4h", 0.2672, 0, 0.5], ["I", "4i", 0, 0.2596, 0]], "relaxed_in": "r²SCAN+rVV10", "starting_structure": "a calculated one from the Alexandria database"}, "ground_state": {"method": "r²SCAN+rVV10", "program": "dft", "energy_above_hull_meV_per_atom": 43, "band_gap_eV": 4.38, "band_gap_with_spin_orbit_eV": 4.07, "magnetic_order": "none"}, "notes_on_the_results": {"on_the_method": {"known_error": "In our tests on ten ionic halides to which it gave 4 to 6 eV, HSE06 was 1.1 to 2.6 eV narrower than the measured band gap."}}, "run_times": {"this_property": ["HSE06 single point with band energies (8 atoms, 12 k-points, bands at 4 k-points): 20 s on 16 vCPUs (Intel Xeon).", "HSE06 single point (8 atoms, 12 k-points): 8 s on 16 vCPUs (Intel Xeon).", "HSE06+SOC single point (8 atoms, 12 k-points): 43 s on 16 vCPUs (Intel Xeon).", "Together these used 19 vCPU-minutes."]}}